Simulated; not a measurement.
{"formula": "Na3Y2ScTe6", "space_group": "C2/m", "property": "spin–orbit splittings at the band edges", "method": {"name": "r²SCAN with spin–orbit coupling", "program": "dft", "known_error": "In our tests on 11 semiconductors with no atom heavier than tellurium, r²SCAN's split-off energies were typically 5% under the measured ones (in Carrier and Wei, arXiv:cond-mat/0403409), while its gaps are usually too narrow, and its spin splittings have had only one test against measurement (Sakano et al., arXiv:1205.3005)."}, "notes": ["The bands, and so the gap, were made self-consistent with spin–orbit coupling, with no atom moved.", "The crystal has an inversion, which with time reversal keeps every level twofold, so no band's spins are split.", "Coordinates of k are in the reciprocal axes of the conventional cell.", "The remaining notes are on the crystal's structure and ground state.", "The gap in r²SCAN+rVV10 is typically 20 to 30% too narrow, by our tests.", "With spin–orbit coupling a gap in r²SCAN+rVV10 is usually too narrow, so it needn't be nearer the real one than the gap without."], "values": {"r²SCAN_gap_without_the_coupling_eV": 1.3, "r²SCAN_gap_with_the_coupling_eV": 1.01, "valence_top_at": "Γ", "conduction_bottom_at": "zone-boundary point k = (0, 1, 0)", "valence_split_off_energy_eV": 0.9, "valence_spin_splitting_meV": 0, "valence_spin_splitting_coefficient_α_eV_Å": 0, "conduction_spin_splitting_meV": 0, "conduction_spin_splitting_coefficient_α_eV_Å": 0}, "structure": {"cell": {"a": 7.511, "b": 13.015, "c": 7.834, "beta": 108.65}, "sites": [["Na", "2a", 0, 0, 0], ["Na", "4g", 0, 0.3297, 0], ["Y", "4h", 0, 0.1661, 0.5], ["Sc", "2d", 0, 0.5, 0.5], ["Te", "4i", 0.2555, 0, 0.7316], ["Te", "8j", 0.238, 0.3388, 0.7313]], "relaxed_in": "r²SCAN+rVV10", "starting_structure": "a calculated one from the Alexandria database"}, "ground_state": {"method": "r²SCAN+rVV10", "program": "dft", "energy_above_hull_meV_per_atom": 5, "magnetic_order": "none"}, "notes_on_the_results": {"notes": ["Without the coupling, the valence edge at Γ has three levels within 297 meV. With it, the second pair of levels there lies 187 meV lower than the first, and the third 1.03 eV lower. That fits one threefold level which the crystal field has split, with a split-off energy of 901 meV, though the levels' orbitals weren't examined.", "Without the coupling, the conduction edge isn't a threefold level that lies clear of the other bands, so it gets no split-off energy."]}, "run_times": {"this_property": ["r²SCAN single point, 2 runs (12 atoms): 8 s (3×3×3 k-mesh) and 21 s (108 k-points) on 4 vCPUs (Intel Xeon).", "r²SCAN single point with band energies, 2 runs (12 atoms, 3×3×3 k-mesh): 9 s (bands at 47 k-points) and 10 s (bands at 69 k-points) on 16 vCPUs (Intel Xeon).", "r²SCAN single point with band energies (12 atoms, 3×3×3 k-mesh, bands at 30 k-points): 18 s on 4 vCPUs (Intel Xeon).", "r²SCAN+SOC single point with band energies (12 atoms, 3×3×3 k-mesh, with a search for the band edges over many further k-points): 18 s on 16 vCPUs (Intel Xeon).", "Together these used 13 vCPU-minutes."]}}